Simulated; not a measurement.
{"formula": "RhAs3", "space_group": "Im-3", "property": "relaxed structure and ground state", "method": {"name": "PBE0", "program": "dft", "in_general": "The crystal is relaxed with density functional theory in a plane-wave PAW code, using PBE0, a hybrid functional with a quarter of exact exchange, with spin. DFT starts from a learned potential's guess (PET-MAD or PET-OMat) where that lies near the starting structure, and from the starting structure too where the guess goes far. A few collinear magnetic orders are tried wherever a moment survives, and the relaxation keeps the starting symmetry unless such an order lowers it. All this is at 0 K, for perfectly ordered crystals, without zero-point energy, spin–orbit coupling, a Hubbard U or long-range dispersion forces. Here r²SCAN relaxes each crystal first and searches its magnetic orders. PBE0 then relaxes it again on a coarser k-mesh, and its energy is corrected to the usual mesh by the change that r²SCAN shows between the two. In HSE06, where we tested it, that leaves an error of about 2 meV per atom in an insulator, and up to 20 in a metal. Where both functionals give a crystal no moments and a gap of over 0.15 eV, and r²SCAN shows that the coarser mesh displaces its structure, that is corrected in the same way."}, "caution": "Some of these results are doubtful; see the notes after them.", "structure": {"cell": {"a": 8.451}, "sites": [["Rh", "8c", 0.25, 0.25, 0.25], ["As", "24g", 0, 0.1457, 0.349]], "relaxed_in": "PBE0", "starting_structure": "a measured one from the Crystallography Open Database", "before_relaxation": {"space_group": "Im-3", "cell": {"a": 8.451}, "sites": [["Rh", "8c", 0.25, 0.25, 0.25], ["As", "24g", 0, 0.1459, 0.3483]]}}, "values": {"volume_Å3_per_atom": 18.86, "density_g_per_cm3": 7.21, "formation_energy_eV_per_atom": -0.618, "band_gap_eV": 0.6, "least_direct_gap_eV": 0.64, "magnetic_order": "none"}, "measured": ["Measured at an unlisted temperature: a = 8.451 Å (Acta Chemica Scandinavica A 28, 99, 1974; COD 9015095). The relaxed volume is the same. In the measured cell, the relaxed fractional coordinates put every atom within 0.01 Å of its measured place."], "notes_on_the_results": {"notes": ["Relaxed RhAs₃: space group Im-3, 16 atoms in the primitive cell, 18.86 Å³ per atom, 7.21 g/cm³", "Neighbours: Rh has 6 As at 2.44 Å [RhAs₆ octahedron, angles 84 to 96°]. As has 2 Rh at 2.44 Å and 2 As at 2.46 and 2.55 Å.", "Formation energy: −0.618 eV per atom, from fcc Rh (space group Fm-3m) and grey As (space group R-3m).", "Magnetism: no moments. No lower state with moments came from a search in r²SCAN, or from a start with high spins in PBE0.", "r²SCAN had relaxed the crystal to 19.19 Å³ per atom.", "Band gap (PBE0): 0.60 eV, indirect, from Γ to a point near k = (0.29, 0, 0.1). At their nearest, the two edges' k-points lie 0.22 Å⁻¹ apart. The least direct gap is 0.64 eV, at Γ. Here k is in the reciprocal axes of the conventional cell. On this structure r²SCAN has no gap. PBE0 is meant for wide gaps. In our tests, those that it put under 5 eV were 0.5 eV too wide on average, though ZnO's and AgCl's were a little too narrow."], "on_the_method": {"caveats": ["Here k is in the reciprocal axes of the conventional cell. On this structure r²SCAN has no gap. PBE0 is meant for wide gaps. In our tests, those that it put under 5 eV were 0.5 eV too wide on average, though ZnO's and AgCl's were a little too narrow."]}}, "run_times": {"this_calculation": ["r²SCAN single point, 6 runs (16 atoms): from 4 s (32 k-points) to 19 s (5×5×5 k-mesh, spin-polarised, light settings) on 4 vCPUs (AMD EPYC), summing to 70 s.", "r²SCAN relaxation (16 atoms, 5×5×5 k-mesh, 4 steps): 6 s on 16 vCPUs (AMD EPYC).", "PBE0 single point, 3 runs (16 atoms): from 29 s (32 k-points) to 87 s (32 k-points, spin-polarised) on 16 vCPUs, summing to 2.9 min.", "PBE0 single point (16 atoms, 32 k-points, spin-polarised): 2.4 min on 16 vCPUs (AMD EPYC).", "PBE0 relaxation (16 atoms, 32 k-points, 5 steps): 96 s on 16 vCPUs (AMD EPYC).", "r²SCAN single point with band energies, 2 runs (16 atoms, 6×6×6 k-mesh): 32 s (bands at 152 k-points) and 36 s (bands at 59 k-points) on 16 vCPUs (Intel Xeon).", "r²SCAN single point with band energies (16 atoms, 6×6×6 k-mesh, bands at 16 k-points): 12 s on 4 vCPUs (AMD EPYC).", "PBE0 single point with band energies, 2 runs (16 atoms, 4×4×4 k-mesh, bands at 2 k-points): 1.9 to 2.0 min each on 16 vCPUs (Intel Xeon).", "Together these used 3.3 vCPU-hours."]}}